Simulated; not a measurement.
{"formula": "Cr2C", "space_group": "P-31m", "property": "magnetic ground state among collinear orders", "method": {"name": "r²SCAN", "program": "dft", "known_error": "On metals of V to Ni other than oxides and halides in our tests, it told rightly whether a magnet has a net moment or is an antiferromagnet in 82 of 96, made strong magnets' net moments 14% too large on average, and gave moments to 13 of 22 that have no magnetic order. Its competing phases and elements may have used any of our builds. Put on one zero, their energies agreed within 0.13 meV per atom in nine of ten, but about one magnetic run in fifty ended in another state."}, "notes": ["The moments are spins alone, and a site's is that within a sphere whose radius is about 0.4 of its atom's shortest bond.", "r²SCAN puts the magnetic metals Cr, Fe and Co too low in energy beside many of their compounds, so one that has been made can seem unstable, most of all where that element is among its competing phases.", "Plain r²SCAN's moments in the antiferromagnetic metals that we tested were about right where the measured ones are large, but 1 to 2 μB too high where those are about 2 μB or less. Plain r²SCAN also gives moments, small or large, to many metals that have no magnetic order."], "caution": "Some of these results are doubtful; see the notes after them.", "values": {"magnetic_order": "antiferromagnetic", "kind_of_order_is_decided_in_this_method": true, "net_moment_μB_per_formula_unit": 0.0, "site_moments_μB": {"Cr": [1.79, -1.79, 1.73, -1.73]}, "list_of_orders": [{"order": "the ground state's order (spins opposed in all of the Cr–Cr pairs at 2.58 Å, 1/3 at 2.72 Å, 2/3 at 2.77 Å and all at 2.80 Å)", "energy_meV_per_magnetic_atom": -152}, {"order": "spins opposed in all of the Cr–Cr pairs at 2.58 Å, all at 2.72 Å, none at 2.77 Å and none at 2.80 Å", "energy_meV_per_magnetic_atom": -107}, {"order": "spins opposed in 2/3 of the Cr–Cr pairs at 2.58 Å, 2/3 at 2.72 Å, 2/3 at 2.77 Å and 2/3 at 2.80 Å (0.7 to 1.7 μB on Cr)", "energy_meV_per_magnetic_atom": -99}, {"order": "spins opposed in 1/3 of the Cr–Cr pairs at 2.58 Å, all at 2.72 Å, 2/3 at 2.77 Å and 2/3 at 2.80 Å", "energy_meV_per_magnetic_atom": -73}, {"order": "parallel spins (0.7 μB on Cr)", "energy_meV_per_magnetic_atom": 0}]}, "structure": {"cell": {"a": 4.916, "c": 4.487}, "sites": [["Cr", "6k", 0.3491, 0, 0.2347], ["C", "1a", 0, 0, 0], ["C", "2d", "1/3", "2/3", 0.5]], "relaxed_in": "r²SCAN", "starting_structure": "a calculated one from the Alexandria database"}, "ground_state": {"method": "r²SCAN", "program": "dft", "energy_above_hull_meV_per_atom": 21}, "notes_on_the_results": {"notes": ["By their coarse meshes of k-points, the list's energies can be several meV off.", "Another structure of this formula, one built by analogy with a form of V₂C, in space group Pbcn, lies 16 meV per atom below the crystal.", "Spins are opposed in all of the Cr–Cr pairs at 2.58 Å and in 1/3 at 2.72 Å.", "This is the lowest state found from 28 collinear starts. The list's distances and energies, per Cr, are from rougher runs with fewer k-points, on one structure close to the final one. With the two compared states relaxed and with the full k-points, this state lies 104 meV per Cr below parallel spins. The list leaves out further states, from −24 up.", "By our own fit to the orders' energies, the couplings compete. So a non-collinear order, which this search leaves out, is likely to be lower.", "In its magnetic order, a distortion strains the crystal by up to 1.2% and shifts atoms by up to 0.02 Å, which is averaged out in the structure that is given."]}}